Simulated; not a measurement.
{"formula": "ScCo2IrB", "space_group": "P4/mmm", "property": "Mössbauer parameters", "of": {"nucleus": "193Ir"}, "method": {"name": "r²SCAN", "program": "dft", "known_error": "These runs use the DFT code's usual PAW data, as the ground state did."}, "notes": ["The hyperfine field rests on the calculated magnetic order, leaves out its orbital and dipolar parts, which can be as large, and isn't given as a value. It has hardly been tested at this nucleus, and may be several times off.", "Spin–orbit coupling is left out, which can move the gradients at and beside Ir. In our tests it moved some heavy elements' by next to nothing, and Bi's in Bi₂Se₃ by over half.", "The gradients are those of the magnetic state, whose order, uneven filling of the orbitals or slight distortion can give a site a gradient or an asymmetry that the structure's symmetry forbids.", "The remaining notes are on the crystal's structure and ground state.", "r²SCAN puts the magnetic metals Cr, Fe and Co too low in energy beside many of their compounds, so one that has been made can seem unstable, most of all where that element is among its competing phases.", "r²SCAN can give a metal moments that are too large, or that the real one lacks, and can choose the wrong order."], "values": {"sites": {"Ir": {"isomer_shift_mm_per_s": 0.81, "quadrupole_splitting_mm_per_s": -3.95, "Vzz_1e21_V_per_m2": -25.6, "asymmetry": 0, "Vzz_axis": "along c (towards a neighbouring B)", "contact_hyperfine_field_T": null}}}, "structure": {"cell": {"a": 3.926, "c": 4.059}, "sites": [["Sc", "1a", 0, 0, 0], ["Co", "2e", 0, 0.5, 0.5], ["Ir", "1c", 0.5, 0.5, 0], ["B", "1d", 0.5, 0.5, 0.5]], "relaxed_in": "r²SCAN", "starting_structure": "a calculated one from the Alexandria database"}, "ground_state": {"method": "r²SCAN", "program": "dft", "energy_above_hull_meV_per_atom": 111, "magnetic_order": "antiferromagnetic"}, "notes_on_the_results": {"notes": ["The parameters are for atoms at rest. Velocities are for the γ ray of 73 keV. The splitting has the sign of eQVzz, for the ground level's tabulated quadrupole moment Q of +751 mb (Stone, IAEA, INDC(NDS)-0833, 2021).", "At Ir the calculation gives a contact hyperfine field of zero.", "By Löwdin's projections in the DFT code, Ir's d orbitals hold 8.00 electrons, and dxy + dx²−y² − (dxz + dyz)/2 − dz² is +0.38, with z along the axis of Vzz. These counts move charge from anions to cations, so they compare only between sites with like neighbours, and to about 0.03 electron. A positive imbalance makes Vzz more positive, but uneven p orbitals, which aren't counted, often outweigh it.", "The isomer shift is against Ir metal, from the density at the nucleus by a straight line that is fitted to the measured shifts of 7 sites. So few sites make the known error itself unsure, and five of them are complex ions, which we calculated in salts of our own choice."]}, "run_times": {"this_property": ["r²SCAN single point with electric field gradients (10 atoms, 3,150 k-points, spin-polarised): 80 s on 16 vCPUs (Intel Xeon).", "r²SCAN single point with electric field gradients on a coarser k-mesh as a check (10 atoms, 1,440 k-points, spin-polarised): 4.2 min on 4 vCPUs (Intel Xeon).", "r²SCAN single point (10 atoms, 726 k-points, spin-polarised): 81 s on 4 vCPUs (Intel Xeon).", "Together these used 44 vCPU-minutes."]}}